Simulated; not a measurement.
{"material": "P-3m1 HfS₂(0001) on Pnma GeSe(100)", "family": "junctions of semiconductors and insulators", "design": {"substrate": "GeSe", "film": "HfS2", "fit": 1}, "method": "One abrupt interface between two stoichiometric slabs in vacuum, at 0 K, with the film strained to the substrate. Indices are on the axes of each space group's standard setting. Each crystal was relaxed beforehand in r²SCAN+rVV10 in VASP. The learned potential PET-MAD ranked its faces and endings, and with D3 chose the arrangement, and but for magnetic metals and some other magnets set the film's thinning and inner displacements and each slab's far face, which DFT holds as they are. r²SCAN+rVV10 in our DFT code (PAW, 480 eV, dipole correction) relaxed up to 6 Å on each side of the interface, and the same atoms of each slab alone, for up to three pairs of endings. The values are those of the pair with the highest work of separation less the cost of its two cuts, which is the potential's less what the bare slabs gain in DFT. Band edges are those of the unstrained bulk crystals in HSE06, plus any spin–orbit shift from r²SCAN in VASP, lined up by the atoms' potentials in each slab's middle, and followed to the interface along any field there.", "check_against_measurements": {"summary": "The valence offsets were compared with published measurements on 103 pairs, whatever face was measured, and the conduction offsets on 40, many of them derived from measured gaps. They were 0.91 and 0.93 eV off (root mean square). Half of the valence offsets were within 0.38 eV, but 19 missed by over 1 eV, and the worst by 3.9 eV. Sorted afterwards, those with a face that is said to be made neutral by a partly filled plane, or with a warning of a field, did no better than predicting no change, and those with a gap of over 6 eV were about 1.2 eV off. The work and the dipole are unchecked. About a fifth of the library was added after this comparison: most of its magnets, ordered alloys and semimetals, every crystal of over 24 atoms, and those with Pr, Nd or a noble gas.", "properties": {"valence offset": {"bar": "missed, with a mean error in a change of 0.92 eV, against a bar of 0.35 and 1.76 for predicting no change", "least_change_taken_as_resolved": "0.95 eV"}, "conduction offset": {"bar": "missed, with a mean error in a change of 0.70 eV, against a bar of 0.35 and 1.42 for predicting no change", "least_change_taken_as_resolved": "0.95 eV"}}}, "warnings": ["Nothing tests how far the two crystals would react in time, or whether this interface could be grown. Other faces, endings or oxygen contents can give very different values."], "caution": "Some of these results are doubtful; see the notes after them.", "substrate": {"formula": "GeSe", "space_group": "Pnma", "lattice_lengths_A": [10.904, 3.785, 4.571], "face": "(100)", "cells_in_the_ending": 1, "outer_planes_before_relaxing": "GeSe, GeSe at 2.6 Å", "on_the_relaxed_bare_face": "each element's outermost atom lies at a depth of 0.0 Å for Ge and 0.2 Å for Se", "hse06_gap_eV": 1.33, "r2scan_rvv10_gap_without_spin_orbit_coupling_eV": 1.04, "spin_orbit_coupling_included": true, "bare_ionisation_energy_eV": 4.96, "bare_electron_affinity_eV": 3.63}, "film": {"formula": "HfS2", "space_group": "P-3m1", "lattice_lengths_A": [3.63, 3.63, 5.885], "face": "(0001)", "cells_in_the_ending": 1, "outer_planes_before_relaxing": "S, Hf at 1.4 Å, S at 2.9 Å", "on_the_relaxed_bare_face": "each element's outermost atom lies at a depth of 0.0 Å for S and 1.4 Å for Hf", "note": "The lattice lengths are the unstrained crystal's, and the bare levels the strained film's.", "hse06_gap_eV": 1.85, "r2scan_rvv10_gap_without_spin_orbit_coupling_eV": 1.33, "spin_orbit_coupling_included": true, "bare_ionisation_energy_eV": 6.85, "bare_electron_affinity_eV": 5.01}, "fit": "6 cells of HfS₂(0001) on 4 of GeSe(100), with [11-20] along [010], in 69.2 Å² and 152 atoms; the film is strained by +4.3% and −3.1% in the plane and +0.1% along its normal", "values": {"valence_offset_eV": -1.43, "conduction_offset_eV": -0.92, "work_of_separation_J_per_m2": 0.31, "shortest_distance_across_A": 3.29, "interface_dipole_eV": 0.46, "alignment": "staggered (type II), with the lower conduction edge in HfS₂ and the higher valence edge in GeSe"}, "standard_errors": {}, "definitions": {"valence_offset_eV": "The film's valence edge less the substrate's.", "conduction_offset_eV": "The film's conduction edge less the substrate's.", "work_of_separation_J_per_m2": "The energy to part the interface into two relaxed slabs, with the film still strained.", "shortest_distance_across_A": "The shortest distance between an atom of the substrate and one of the film.", "interface_dipole_eV": "How far joining raises the film's levels against the substrate's, from where a common vacuum level puts them."}, "search": ["the learned potential PET-MAD, with D3's dispersion, relaxed 32 placings, and has a work of separation of 0.37 J/m² for this one", "GeSe ends, before relaxing and in one cell of its face, in GeSe, GeSe at 2.6 Å", "HfS₂ ends, before relaxing and in one cell of its face, in S, Hf at 1.4 Å, S at 2.9 Å"], "other_endings": [], "bonding": "shortest distance across 3.29 Å (S–Ge, the film's atom first); contacts within 1.17 times their covalent radii and 0.7 Å of both atoms' shortest: none", "structure": {"cell_A": [[3.785, 0.0, 0.0], [0.0, 18.284, 0.0], [0.0, 0.0, 61.44]], "symbols": "Ge Se Se Ge Ge Se Se Ge Ge Se Se Ge Ge Se Se Ge Ge Se Se Ge Ge Se Se Ge Ge Se Se Ge Ge Se Se Ge Ge Se Se Ge Ge Se Se Ge Ge Se Se Ge Ge Se Se Ge Ge Se Se Ge Ge Se Se Ge Ge Se Se Ge Ge Se Se Ge Ge Se Se Ge Ge Se Se Ge Ge Se Se Ge Ge Se Se Ge S Hf S S Hf S S Hf S S Hf S S Hf S S Hf S S Hf S S Hf S S Hf S S Hf S S Hf S S Hf S S Hf S S Hf S S Hf S S Hf S S Hf S S Hf S S Hf S S Hf S S Hf S S Hf S S Hf S S Hf S", "substrate_atoms": 80, "positions_from_the_learned_potential_A": [[2.83, 2.82, 6.56], [0.94, 4.54, 6.77], [2.84, 2.26, 9.04], [0.94, 0.55, 9.25], [2.84, 4.04, 12.08], [0.95, 2.34, 12.35], [2.84, 0.05, 14.58], [0.95, 1.75, 14.84], [2.84, 2.82, 17.53], [0.95, 4.52, 17.8], [2.84, 2.23, 20.03], [0.95, 0.53, 20.3], [2.84, 4.04, 22.98], [0.95, 2.34, 23.25], [2.84, 0.05, 25.48], [0.95, 1.75, 25.75], [2.96, 2.83, 28.67], [1.06, 4.55, 28.85], [2.96, 2.25, 31.14], [1.07, 0.53, 31.34], [2.83, 7.39, 6.56], [0.94, 9.11, 6.77], [2.84, 6.83, 9.04], [0.94, 5.12, 9.25], [2.84, 8.61, 12.08], [0.95, 6.91, 12.35], [2.84, 4.62, 14.58], [0.95, 6.33, 14.84], [2.84, 7.39, 17.53], [0.95, 9.09, 17.8], [2.84, 6.81, 20.03], [0.95, 5.1, 20.3], [2.84, 8.61, 22.98], [0.95, 6.91, 23.25], [2.84, 4.62, 25.48], [0.95, 6.33, 25.75], [2.96, 7.41, 28.62], [1.06, 9.13, 28.79], [2.96, 6.89, 31.11], [1.06, 5.17, 31.33], [2.83, 11.96, 6.56], [0.94, 13.68, 6.77], [2.84, 11.4, 9.04], [0.94, 9.69, 9.25], [2.84, 13.18, 12.08], [0.95, 11.48, 12.35], [2.84, 9.19, 14.58], [0.95, 10.9, 14.84], [2.84, 11.96, 17.53], [0.95, 13.66, 17.8], [2.84, 11.38, 20.03], [0.95, 9.67, 20.3], [2.84, 13.18, 22.98], [0.95, 11.48, 23.25], [2.84, 9.19, 25.48], [0.95, 10.9, 25.75], [2.95, 11.99, 28.49], [1.05, 13.71, 28.66], [2.96, 11.49, 30.99], [1.06, 9.77, 31.26], [2.83, 16.53, 6.56], [0.94, 18.25, 6.77], [2.84, 15.98, 9.04], [0.94, 14.27, 9.25], [2.84, 17.75, 12.08], [0.95, 16.05, 12.35], [2.84, 13.76, 14.58], [0.95, 15.47, 14.84], [2.84, 16.53, 17.53], [0.95, 18.23, 17.8], [2.84, 15.95, 20.03], [0.95, 14.24, 20.3], [2.84, 17.75, 22.98], [0.95, 16.05, 23.25], [2.84, 13.76, 25.48], [0.95, 15.47, 25.75], [2.95, 16.57, 28.6], [1.06, 18.28, 28.82], [2.95, 15.93, 31.06], [1.06, 14.2, 31.18], [3.04, 15.24, 54.88], [1.15, 16.21, 53.45], [1.14, 14.15, 52.03], [3.04, 15.1, 49.01], [1.15, 16.09, 47.58], [1.15, 14.02, 46.16], [3.04, 15.1, 43.12], [1.15, 16.09, 41.69], [1.15, 14.02, 40.27], [3.02, 14.96, 37.26], [1.13, 15.95, 35.85], [1.13, 13.88, 34.41], [1.15, 12.19, 54.88], [3.04, 13.17, 53.45], [3.04, 11.1, 52.03], [1.15, 12.06, 49.01], [3.04, 13.04, 47.58], [3.04, 10.97, 46.16], [1.15, 12.06, 43.12], [3.04, 13.04, 41.69], [3.04, 10.97, 40.27], [1.13, 11.92, 37.25], [3.02, 12.89, 35.84], [3.02, 10.81, 34.41], [3.04, 9.14, 54.88], [1.15, 10.12, 53.45], [1.14, 8.05, 52.03], [3.04, 9.01, 49.01], [1.15, 9.99, 47.58], [1.15, 7.92, 46.16], [3.04, 9.01, 43.12], [1.15, 9.99, 41.69], [1.15, 7.92, 40.27], [3.02, 8.86, 37.27], [1.13, 9.83, 35.85], [1.13, 7.78, 34.41], [1.15, 6.1, 54.88], [3.04, 7.07, 53.45], [3.04, 5.0, 52.03], [1.15, 5.96, 49.01], [3.04, 6.94, 47.58], [3.04, 4.88, 46.16], [1.15, 5.96, 43.12], [3.04, 6.94, 41.69], [3.04, 4.88, 40.27], [1.13, 5.82, 37.26], [3.02, 6.8, 35.84], [3.02, 4.73, 34.4], [3.04, 3.05, 54.88], [1.15, 4.02, 53.45], [1.14, 1.96, 52.03], [3.04, 2.92, 49.01], [1.15, 3.9, 47.58], [1.15, 1.83, 46.16], [3.04, 2.92, 43.12], [1.15, 3.9, 41.69], [1.15, 1.83, 40.27], [3.02, 2.79, 37.26], [1.12, 3.76, 35.84], [1.12, 1.68, 34.42], [1.15, 0.0, 54.88], [3.04, 0.98, 53.45], [3.04, 17.19, 52.03], [1.15, 18.15, 49.01], [3.04, 0.85, 47.58], [3.04, 17.07, 46.16], [1.15, 18.15, 43.12], [3.04, 0.85, 41.69], [3.04, 17.07, 40.27], [1.13, 18.01, 37.28], [3.02, 0.7, 35.86], [3.02, 16.94, 34.42]], "relaxed_positions_A": [[2.83, 2.82, 6.56], [0.94, 4.54, 6.77], [2.84, 2.26, 9.04], [0.94, 0.55, 9.25], [2.84, 4.04, 12.08], [0.95, 2.34, 12.35], [2.84, 0.05, 14.58], [0.95, 1.75, 14.84], [2.84, 2.82, 17.53], [0.95, 4.52, 17.8], [2.84, 2.23, 20.03], [0.95, 0.53, 20.3], [2.84, 4.04, 22.98], [0.95, 2.34, 23.25], [2.84, 0.05, 25.48], [0.95, 1.75, 25.75], [2.94, 2.82, 28.64], [1.04, 4.54, 28.84], [2.94, 2.25, 31.13], [1.05, 0.52, 31.3], [2.83, 7.39, 6.56], [0.94, 9.11, 6.77], [2.84, 6.83, 9.04], [0.94, 5.12, 9.25], [2.84, 8.61, 12.08], [0.95, 6.91, 12.35], [2.84, 4.62, 14.58], [0.95, 6.33, 14.84], [2.84, 7.39, 17.53], [0.95, 9.09, 17.8], [2.84, 6.81, 20.03], [0.95, 5.1, 20.3], [2.84, 8.61, 22.98], [0.95, 6.91, 23.25], [2.84, 4.62, 25.48], [0.95, 6.33, 25.75], [2.94, 7.4, 28.59], [1.04, 9.12, 28.77], [2.94, 6.87, 31.09], [1.05, 5.15, 31.31], [2.83, 11.96, 6.56], [0.94, 13.68, 6.77], [2.84, 11.4, 9.04], [0.94, 9.69, 9.25], [2.84, 13.18, 12.08], [0.95, 11.48, 12.35], [2.84, 9.19, 14.58], [0.95, 10.9, 14.84], [2.84, 11.96, 17.53], [0.95, 13.66, 17.8], [2.84, 11.38, 20.03], [0.95, 9.67, 20.3], [2.84, 13.18, 22.98], [0.95, 11.48, 23.25], [2.84, 9.19, 25.48], [0.95, 10.9, 25.75], [2.93, 11.98, 28.46], [1.03, 13.7, 28.65], [2.93, 11.47, 30.96], [1.04, 9.75, 31.23], [2.83, 16.53, 6.56], [0.94, 18.25, 6.77], [2.84, 15.98, 9.04], [0.94, 14.27, 9.25], [2.84, 17.75, 12.08], [0.95, 16.05, 12.35], [2.84, 13.76, 14.58], [0.95, 15.47, 14.84], [2.84, 16.53, 17.53], [0.95, 18.23, 17.8], [2.84, 15.95, 20.03], [0.95, 14.24, 20.3], [2.84, 17.75, 22.98], [0.95, 16.05, 23.25], [2.84, 13.76, 25.48], [0.95, 15.47, 25.75], [2.93, 16.56, 28.55], [1.04, 18.28, 28.8], [2.93, 15.92, 31.01], [1.04, 14.2, 31.14], [3.02, 15.24, 54.88], [1.13, 16.22, 53.46], [1.13, 14.15, 52.03], [3.02, 15.11, 49.01], [1.13, 16.09, 47.59], [1.13, 14.02, 46.16], [3.02, 15.11, 43.13], [1.13, 16.09, 41.7], [1.13, 14.02, 40.27], [3.02, 14.97, 37.26], [1.13, 15.95, 35.84], [1.13, 13.88, 34.4], [1.13, 12.19, 54.88], [3.02, 13.17, 53.46], [3.02, 11.1, 52.03], [1.13, 12.06, 49.01], [3.02, 13.04, 47.59], [3.02, 10.97, 46.16], [1.13, 12.06, 43.13], [3.02, 13.04, 41.7], [3.02, 10.97, 40.27], [1.13, 11.92, 37.26], [3.02, 12.9, 35.84], [3.02, 10.82, 34.42], [3.02, 9.15, 54.88], [1.13, 10.12, 53.46], [1.13, 8.05, 52.03], [3.02, 9.01, 49.01], [1.13, 10.0, 47.59], [1.13, 7.93, 46.16], [3.02, 9.01, 43.13], [1.13, 10.0, 41.7], [1.13, 7.93, 40.27], [3.02, 8.86, 37.27], [1.13, 9.84, 35.85], [1.12, 7.78, 34.4], [1.13, 6.1, 54.88], [3.02, 7.07, 53.46], [3.02, 5.01, 52.03], [1.13, 5.97, 49.01], [3.02, 6.95, 47.59], [3.02, 4.88, 46.16], [1.13, 5.97, 43.13], [3.02, 6.95, 41.7], [3.02, 4.88, 40.27], [1.12, 5.82, 37.26], [3.02, 6.8, 35.83], [3.01, 4.73, 34.4], [3.02, 3.05, 54.88], [1.13, 4.03, 53.46], [1.13, 1.96, 52.03], [3.02, 2.92, 49.01], [1.13, 3.9, 47.59], [1.13, 1.83, 46.16], [3.02, 2.92, 43.13], [1.13, 3.9, 41.7], [1.13, 1.83, 40.27], [3.02, 2.78, 37.27], [1.12, 3.76, 35.84], [1.12, 1.68, 34.42], [1.13, 0.0, 54.88], [3.02, 0.98, 53.46], [3.02, 17.2, 52.03], [1.13, 18.16, 49.01], [3.02, 0.85, 47.59], [3.02, 17.07, 46.16], [1.13, 18.16, 43.13], [3.02, 0.85, 41.7], [3.02, 17.07, 40.27], [1.12, 18.01, 37.28], [3.02, 0.71, 35.87], [3.02, 16.94, 34.41]], "largest_force_eV_per_A": 0.02}, "notes_on_the_results": {"warnings": ["The calculated cell of GeSe differs in shape from its measured one by over 5%, so the fit and the strains may not be the real crystal's."]}, "run_times": ["structure search with the learned potential PET-MAD and D3 (152 atoms): 240 s on 16 vCPUs (AMD EPYC).", "r²SCAN+rVV10 potentials and edges of a bulk crystal in our DFT code, 2 runs (3 to 8 atoms): 5 to 7 s each on 16 vCPUs (AMD EPYC).", "HSE06 band edges of a bulk crystal in our DFT code, 2 runs (3 to 8 atoms): 8 to 10 s each on 16 vCPUs (AMD EPYC).", "r²SCAN+rVV10 relaxation of a slab in our DFT code, 3 runs (72 to 152 atoms): 52 to 459 s each on 16 vCPUs (AMD EPYC).", "r²SCAN+rVV10 single point of a slab in our DFT code, 3 runs (72 to 152 atoms): 87 to 364 s each on 16 vCPUs (AMD EPYC, Intel Xeon)."]}